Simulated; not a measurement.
{"formula": "Y2(CN2)NCl", "space_group": "Cmmm", "property": "refractive index and optical absorption", "method": {"name": "r²SCAN by independent particles, moved to HSE06's gap, without excitons, local fields, phonons or spin–orbit coupling", "program": "dft", "known_error": "In our tests on 54 crystals with direct gaps over 1.2 eV, it missed the refractive index measured below the gap by 3% on average, while Abbe numbers were about a quarter too high, and absorption near the edge was often only half the measured."}, "notes": ["Local fields, which are strong in a molecule or a molecular ion, would lower the index most along its bonds, and can halve the birefringence.", "The onsets share the error of HSE06's gap. In our tests on 150 semiconductors to which it gave 1 to 4 eV, HSE06 missed the measured gap by 0.3 eV on average, and was up to about 1 eV too narrow in ionic ones.", "Coordinates of k are in the reciprocal axes of the conventional cell.", "The remaining notes are on the crystal's structure and ground state.", "The gap in r²SCAN is typically 20 to 30% too narrow, by our tests."], "values": {"refractive_index_at_long_wavelengths": 2.13, "electronic_permittivity": 4.55, "refractive_index_at_589_nm": 2.2, "refractive_index_at_589_nm_by_polarisation": {"along a": 2.19, "along b": 2.28, "along c": 2.13}, "birefringence_at_long_wavelengths": 0.135, "birefringence_at_589_nm": 0.149, "abbe_number": 23, "onset_of_direct_absorption_at_1_per_μm_eV": 3.76, "onset_above_band_gap_eV": 0.77, "onset_of_direct_absorption_at_10_per_μm_eV": 4.73, "direct_absorption_at_589_nm_per_μm": 0, "efficiency_of_an_ideal_solar_cell_0.5_μm_thick_by_direct_absorption_percent": 0.3}, "structure": {"cell": {"a": 9.128, "b": 13.002, "c": 3.692}, "sites": [["Y", "4g", 0.2153, 0, 0], ["Y", "4j", 0, 0.3676, 0.5], ["C", "4e", 0.25, 0.25, 0], ["N", "4h", 0.3437, 0, 0.5], ["N", "8p", 0.1683, 0.3245, 0], ["Cl", "4j", 0, 0.1224, 0.5]], "relaxed_in": "r²SCAN", "starting_structure": "a calculated one, made by putting other elements into a structure from the Materials Project or the Crystallography Open Database and relaxing it with the learned potential PET-OMat"}, "ground_state": {"method": "r²SCAN", "program": "dft", "energy_above_hull_meV_per_atom": 0, "magnetic_order": "none"}, "notes_on_the_results": {"notes": ["Every transition is moved up by 0.76 eV, which makes the least direct gap 3.74 eV, as in HSE06. The band gap in HSE06 is 2.99 eV, and without phonons nothing is absorbed between the two.", "The transition across r²SCAN's least direct gap, at the zone-boundary point k = (0, 1, 0), is allowed: its Kane energy 2|p|²/m is 1.32 eV, as a mean over polarisations (0.00 along a, 4.0 along b and 0.00 along c).", "Some polarisation reaches 1 per μm at 3.74 eV, and at 4.14 eV all of them do, a spread of 0.40 eV. By axis, it is first reached at 4.14 eV along a, 3.74 eV along b and 4.06 eV along c.", "Up to 11 eV, the mean ε₂, smoothed by 0.1 eV, has 5 peaks, of which the lowest in energy and the most prominent are 0.76 at 4.3 eV, 5.9 at 6.9 eV, 5.6 at 7.9 eV and 5.4 at 9.6 eV.", "Sunlight (AM1.5G) offers 1.9 mA/cm² above the band gap of 2.99 eV, of which a film 500 nm thick on a mirror, with no reflection at its front, absorbs 0.1 by direct transitions. With only the radiative loss of a perfect absorber with that gap, a film's efficiency would be 0.3%. With so indirect a gap a real film also absorbs with a phonon's help, as silicon does, and could be far more efficient."]}, "run_times": {"this_property": ["HSE06 single point with band energies (14 atoms, 54 k-points, bands at 5 k-points): 9 s on 16 vCPUs (AMD EPYC).", "r²SCAN single point with independent-particle optics (14 atoms, 72 k-points, 36-point k-mesh for the optics, 114 bands, k·p interpolation between the k-points): 99 s on 4 vCPUs (Intel Xeon).", "r²SCAN single point with independent-particle optics (14 atoms, 72 k-points, 1 k-point for the optics, 44 empty bands): 17 s on 4 vCPUs (Intel Xeon).", "Together these used 10 vCPU-minutes."]}}